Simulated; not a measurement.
{"formula": "HfZrTiAl", "space_group": "I-4m2", "property": "relaxed structure and formation energy", "method": {"name": "r²SCAN", "program": "dft", "known_error": "On alloys and other crystals with few anions or none in our tests, it missed measured formation enthalpies by 0.05 eV per atom and volumes by 1.5% on average. Its competing phases and elements may have used any of our builds. Put on one zero, their energies agreed within 0.13 meV per atom in nine of ten, but about one magnetic run in fifty ended in another state."}, "notes": ["A learned potential took the relaxation's first steps, and DFT finished it. No distortion of lower symmetry was looked for, except any that an order of spins or orbitals brings, so the crystal may be unstable against one.", "The values with spin–orbit coupling rest on a further run, with no atom moved and the spins started along c. All the others leave it out.", "The hull is built from a list of measured and predicted phases of these elements, in the same method. Most of those were relaxed by a learned potential and then loosely by DFT, which in a few left the potential's cell as it was.", "In our tests the cohesive energies of 22 transition metals missed by 0.4 eV per atom on average, and a compound carries its elements' errors in proportion.", "The states at the Fermi level are averaged over about 0.1 eV.", "Our list of phases has no other structure of this formula, so none was compared."], "caution": "Some of these results are doubtful; see the notes after them.", "values": {"formation_energy_eV_per_atom": -0.228, "energy_above_hull_meV_per_atom": 72, "cohesive_energy_eV_per_atom": 5.31, "band_gap_eV": 0.0, "states_at_fermi_level_per_eV_per_atom": 1.15, "unenhanced_sommerfeld_coefficient_mJ_per_K2_per_mol_of_atoms": 2.71, "density_g_per_cm3": 7.35, "volume_Å3_per_atom": 19.47, "magnetic_order": "antiferromagnetic", "kind_of_order_is_decided_in_this_method": false, "net_moment_μB_per_formula_unit": 0.0, "formation_energy_with_spin_orbit_eV_per_atom": -0.23, "band_gap_with_spin_orbit_eV": 0.0, "states_at_fermi_level_with_spin_orbit_per_eV_per_atom": 1.12, "dimensions_of_bonding": 3, "is_polar": false, "nearest_neighbours_Å": {"Hf–Ti": 2.94, "Zr–Al": 2.94}, "neighbours": {"Hf": "4 Ti at 2.94 Å, 4 Zr at 3.07 Å and 4 Al at 3.07 Å [cuboctahedron]", "Zr": "4 Al at 2.94 Å, 4 Hf at 3.07 Å and 4 Ti at 3.07 Å [cuboctahedron]", "Ti": "4 Hf at 2.94 Å, 4 Zr at 3.07 Å and 4 Al at 3.07 Å [cuboctahedron]", "Al": "4 Zr at 2.94 Å, 4 Hf at 3.07 Å and 4 Ti at 3.07 Å [cuboctahedron]"}, "lowest_mixture_of_other_formulas": [{"formula": "Zr4Al3", "space_group": "P6/mmm", "share_of_atoms": 0.438, "formation_energy_eV_per_atom": -0.512, "structure_is_from": "the Materials Project"}, {"formula": "Ti3Al", "space_group": "P6_3/mmc", "share_of_atoms": 0.25, "formation_energy_eV_per_atom": -0.296, "structure_is_from": "the Materials Project"}, {"formula": "Hf", "share_of_atoms": 0.219}, {"formula": "HfTi2", "space_group": "P6/mmm", "share_of_atoms": 0.094, "formation_energy_eV_per_atom": -0.017, "structure_is_from": "OQMD"}], "energy_above_that_mixture_meV_per_atom": 72}, "structure": {"cell": {"a": 4.155, "c": 9.021}, "sites": [["Hf", "2a", 0, 0, 0], ["Zr", "2c", 0, 0.5, 0.25], ["Ti", "2b", 0, 0, 0.5], ["Al", "2d", 0, 0.5, 0.75]], "relaxed_in": "r²SCAN", "before_relaxation": {"source": "a calculated one from the Alexandria database", "space_group": "I-4m2", "cell": {"a": 4.162, "c": 9.015}, "sites": [["Hf", "2a", 0, 0, 0], ["Zr", "2c", 0, 0.5, 0.25], ["Ti", "2b", 0, 0, 0.5], ["Al", "2d", 0, 0.5, 0.75]]}}, "notes_on_the_results": {"notes": ["The formation energy is relative to hcp Hf, ω-Zr (lower in r²SCAN than its usual form), ω-Ti (lower in r²SCAN than its usual form) and fcc Al.", "The magnetic order is undecided, since the lowest states are too close to rank with confidence. DFT often gives a metal weak moments that the real one lacks, so this one's may not be real."]}, "run_times": {"relaxation_and_ground_state": ["The learned potential PET-MAD, first guess at the structure, which DFT may not use (4 atoms): 10 s on 4 vCPUs (AMD EPYC).", "r²SCAN single point, 11 runs: from 3 s (4 atoms, 432 k-points, light settings) to 18 s (8 atoms, 196 k-points, spin-polarised, light settings) on 4 vCPUs (AMD EPYC), summing to 1.9 min.", "r²SCAN single point, 2 runs (8 atoms, spin-polarised): 9 s (256 k-points, light settings) and 62 s (1,600 k-points) on 16 vCPUs (AMD EPYC).", "r²SCAN relaxation, 2 runs (4 atoms, 512 k-points, spin-polarised, 4 steps): 31 to 41 s each on 4 vCPUs (AMD EPYC).", "r²SCAN relaxation, 3 runs (4 steps): from 14 s (4 atoms, 3,200 k-points) to 92 s (8 atoms, 1,600 k-points, spin-polarised) on 16 vCPUs (AMD EPYC), summing to 2.5 min.", "r²SCAN single point with band energies (8 atoms, 1,600 k-points, bands at 432 k-points, spin-polarised): 93 s on 16 vCPUs (AMD EPYC).", "r²SCAN single point with density of states (8 atoms, 147 k-points, 1,176-point k-mesh for the density of states, spin-polarised): 20 s on 16 vCPUs (AMD EPYC).", "r²SCAN+SOC single point with density of states (8 atoms, 147 k-points, 1,176-point k-mesh for the density of states): 75 s on 16 vCPUs (AMD EPYC).", "Together these used 2.0 vCPU-hours."]}}